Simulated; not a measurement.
{"formula": "C8H6Br4", "space_group": "P-1", "property": "relaxed structure and formation energy", "method": {"name": "r²SCAN+rVV10", "program": "dft", "known_error": "On molecular and organic crystals with hydrogen in our tests, none with a Hubbard U, it put 14 formation energies 0.1 eV per atom below their measured enthalpies, and made volumes 5% too small, on average. Its competing phases and elements may have used any of our builds. Put on one zero, their energies agreed within 0.13 meV per atom in nine of ten, but about one magnetic run in fifty ended in another state."}, "notes": ["The hull is built from a list of measured and predicted phases of these elements, in the same method. Most of those were relaxed by a learned potential and then loosely by DFT, which in a few left the potential's cell as it was.", "The formation energy leaves out zero-point energy, which matters with so much hydrogen.", "The cohesive energy is relative to free atoms, and not to free molecules.", "An organic compound can lie far above the hull and still keep, since its bonds change only over high barriers.", "The groups are judged by their atoms' distances, and leave out bonds to metals.", "A label such as C1 counts that element's sites, in the structure's order.", "The formation energy is relative to graphite, H₂ molecules and solid Br₂.", "Our list of phases has no other structure of this formula, so none was compared.", "In a crystal of molecules, the gap in r²SCAN+rVV10 was typically 35 to 45% narrower than by G₀W₀ in our tests."], "values": {"formation_energy_eV_per_atom": 0.014, "energy_above_hull_meV_per_atom": 167, "cohesive_energy_eV_per_atom": 4.52, "band_gap_eV": 3.48, "gap_is_direct": false, "least_direct_gap_eV": 3.56, "density_g_per_cm3": 2.74, "volume_Å3_per_atom": 14.22, "magnetic_order": "none", "covalent_groups_of_non_metals_per_formula_unit": {"C8H6Br4": 1}, "dimensions_of_bonding": 0, "is_polar": false, "nearest_neighbours_Å": {"C–H": 1.08, "C–C": 1.38, "C–Br": 1.97}, "neighbours": {"C1 and C2": "1 H at 1.08 Å, 1 C at 1.48 to 1.49 Å and 2 Br at 1.97 Å", "C3 and C4": "3 C at 1.39 to 1.49 Å", "C5, C6, C7 and C8": "1 H at 1.08 Å and 2 C at 1.38 to 1.40 Å (C–C–C 120 to 121°)", "H1, H2, H3, H4, H5 and H6": "1 C at 1.08 Å", "Br1, Br2, Br3 and Br4": "1 C at 1.97 Å"}, "lowest_mixture_of_other_formulas": [{"formula": "HBr", "space_group": "Cmc2_1", "share_of_atoms": 0.444, "formation_energy_eV_per_atom": -0.264, "structure_is_from": "the Materials Project"}, {"formula": "C", "share_of_atoms": 0.417}, {"formula": "CH4", "space_group": "I-43m", "share_of_atoms": 0.139, "formation_energy_eV_per_atom": -0.258, "structure_is_from": "the Materials Project"}], "energy_above_that_mixture_meV_per_atom": 167}, "measured": ["Measured at 297 K: a = 7.022 Å, b = 7.731 Å, c = 10.593 Å, α = 108.47°, β = 97.11° and γ = 90.39° (Fang et al., Acta Crystallographica E, 2012; COD 2233072). The relaxed volume is 5.3% smaller. In the measured cell, the relaxed fractional coordinates put every atom but H within 0.10 Å of its measured place, and every H within 0.29 Å. A measured place of H is often rough, above all where it was found with X-rays, which hardly see H and put it too near the atom that it is bonded to.", "Measured: volume 15.02 Å³/atom (297 K, diffraction)."], "structure": {"cell": {"a": 6.963, "b": 7.533, "c": 10.415, "alpha": 108.97, "beta": 97.16, "gamma": 90.1}, "sites": [["C", "2i", 0.1658, 0.4266, 0.1892], ["C", "2i", 0.1839, 0.056, 0.2444], ["C", "2i", 0.2045, 0.4102, 0.3283], ["C", "2i", 0.2203, 0.2396, 0.3557], ["C", "2i", 0.2313, 0.5787, 0.4382], ["C", "2i", 0.2674, 0.2426, 0.4904], ["C", "2i", 0.275, 0.5796, 0.5719], ["C", "2i", 0.2949, 0.4104, 0.5979], ["H", "2i", 0.1461, 0.0629, 0.1423], ["H", "2i", 0.1646, 0.572, 0.1925], ["H", "2i", 0.2181, 0.7104, 0.4174], ["H", "2i", 0.2823, 0.11, 0.5098], ["H", "2i", 0.2952, 0.7119, 0.6555], ["H", "2i", 0.3321, 0.4107, 0.7022], ["Br", "2i", 0.0356, 0.0835, 0.7259], ["Br", "2i", 0.0919, 0.6777, 0.9086], ["Br", "2i", 0.3679, 0.3172, 0.0748], ["Br", "2i", 0.4157, 0.9038, 0.2305]], "relaxed_in": "r²SCAN+rVV10", "before_relaxation": {"source": "a measured one from the Crystallography Open Database", "space_group": "P-1", "cell": {"a": 7.022, "b": 7.731, "c": 10.593, "alpha": 108.47, "beta": 97.11, "gamma": 90.39}, "sites": [["C", "2i", 0.168, 0.422, 0.1884], ["C", "2i", 0.179, 0.064, 0.2468], ["C", "2i", 0.204, 0.406, 0.3259], ["C", "2i", 0.219, 0.239, 0.3545], ["C", "2i", 0.231, 0.57, 0.4319], ["C", "2i", 0.265, 0.245, 0.4864], ["C", "2i", 0.275, 0.573, 0.5658], ["C", "2i", 0.286, 0.403, 0.5899], ["H", "2i", 0.1467, 0.0877, 0.1613], ["H", "2i", 0.1689, 0.5533, 0.1997], ["H", "2i", 0.2196, 0.6803, 0.4138], ["H", "2i", 0.2817, 0.1356, 0.5046], ["H", "2i", 0.2956, 0.6821, 0.6361], ["H", "2i", 0.3076, 0.3996, 0.6776], ["Br", "2i", 0.0292, 0.0783, 0.7275], ["Br", "2i", 0.0868, 0.6807, 0.9058], ["Br", "2i", 0.3639, 0.3213, 0.0769], ["Br", "2i", 0.4133, 0.9158, 0.2359]]}}, "notes_on_the_results": {"notes": ["DFT reaches this structure both by itself and after a learned potential has taken the relaxation's first steps. No distortion of lower symmetry was looked for, except any that an order of spins or orbitals brings, so the crystal may be unstable against one.", "Its volume ends 5% smaller than in the measured structure from which it began. The calculation leaves out thermal and zero-point expansion.", "The strongest bonds, judged by their lengths, form separate C₈H₆Br₄ groups, and the shortest contact between those is H–H at 2.86 Å. Between atoms other than H it is C–C at 3.37 Å.", "No moments survive from a start with parallel spins.", "The band gap is indirect, from the zone-boundary point k = (0, 0, 0.5) to a point near k = (0.17, 0.38, −0.64). The least direct gap lies at a point near k = (0.05, 0.35, 0.31). Here k is in the reciprocal axes of the conventional cell."]}, "run_times": {"relaxation_and_ground_state": ["The learned potential PET-MAD, first guess at the structure, which DFT may not use (36 atoms): 18 s on 4 vCPUs (AMD EPYC).", "r²SCAN+rVV10 single point, 2 runs (36 atoms, spin-polarised): 11 s (18 k-points) and 27 s (24 k-points) on 16 vCPUs (Intel Xeon).", "r²SCAN+rVV10 relaxation, 4 runs (36 atoms): from 14 s (18 k-points, 7 steps) to 23 s (18 k-points, 6 steps) on 16 vCPUs (Intel Xeon), summing to 76 s.", "r²SCAN+rVV10 single point with band energies, 3 runs (36 atoms, 24 k-points): from 14 s (bands at 30 k-points) to 36 s (bands at 108 k-points) on 16 vCPUs (Intel Xeon), summing to 65 s.", "Together these used 49 vCPU-minutes."]}}